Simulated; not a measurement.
{"formula": "YbFeTeO6", "space_group": "P-31c", "property": "refractive index and optical absorption", "method": {"name": "r²SCAN+U by independent particles, moved to HSE06's gap, without excitons, local fields, phonons or spin–orbit coupling", "program": "dft", "known_error": "We have no test on compounds of ytterbium, and in our tests on 54 other crystals with direct gaps over 1.2 eV, it missed the refractive index measured below the gap by 3% on average."}, "notes": ["Spin–orbit coupling, which is left out, splits a partly filled f shell, and may change the gap and this spectrum markedly.", "HSE06 can hold up moments and open a false gap in a compound that is really a metal, as many with one d electron or a mixed valence are.", "The onsets share the error of HSE06's gap. In our tests on 44 magnetic insulators of 3d metals, HSE06 missed the measured gap, mostly an edge of absorption, by 0.7 eV on average, and was usually too wide.", "The remaining notes are on the crystal's structure and ground state.", "r²SCAN binds trivalent Yb too weakly, by about 0.6 eV for each Yb atom beyond its usual error, and divalent YbCl₂ by 0.4, in our tests against measurement. It also puts Yb's filled 4f levels too high, which narrows the gap of a compound of divalent Yb or closes it.", "Beside the open 4f shell of trivalent Ce, Eu or Yb, the gap in r²SCAN+U usually opens at the 4f levels, and was 4 to 8 times too narrow in our tests on five oxides.", "r²SCAN+U can choose the wrong magnetic order, or give one to a crystal that really has none."], "caution": "Some of these results are doubtful; see the notes after them.", "structure": {"cell": {"a": 5.156, "c": 9.512}, "sites": [["Yb", "2b", 0, 0, 0], ["Fe", "2c", "1/3", "2/3", 0.25], ["Te", "2d", "2/3", "1/3", 0.25], ["O", "12i", 0.0141, 0.3656, 0.6375]], "relaxed_in": "r²SCAN+U (U = 2.5 eV on Fe)", "starting_structure": "a guess, made by putting other elements into another crystal's structure, and relaxing or resizing it with learned potentials"}, "values": {"refractive_index_at_long_wavelengths": 1.88, "electronic_permittivity": 3.54, "refractive_index_at_589_nm": 1.91, "refractive_index_at_589_nm_by_polarisation": {"across c": 1.93, "along c": 1.89}, "birefringence_at_long_wavelengths": 0.047, "birefringence_at_589_nm": 0.044, "abbe_number": 35, "onset_of_direct_absorption_at_1_per_μm_eV": 4.04, "onset_above_band_gap_eV": 0.46, "onset_of_direct_absorption_at_10_per_μm_eV": 4.15, "direct_absorption_at_589_nm_per_μm": 0, "efficiency_of_an_ideal_solar_cell_0.5_μm_thick_by_direct_absorption_percent": 0.0}, "ground_state": {"method": "r²SCAN+U", "program": "dft", "energy_above_hull_meV_per_atom": 2, "magnetic_order": "ferrimagnetic"}, "notes_on_the_results": {"notes": ["The shift to HSE06's gap, of 3.45 eV, is probably set by d or f levels. It would then be false for the other transitions, and this spectrum far from the real one.", "Every transition is moved up by 3.45 eV, which makes the least direct gap 3.93 eV, as in HSE06. The band gap in HSE06 is 3.57 eV, and without a phonon or the flip of a spin nothing is absorbed between the two.", "The transition across r²SCAN+U's least direct gap, at Γ, is forbidden or nearly so: its Kane energy 2|p|²/m is under 0.01 eV. The first transition at that point whose mean Kane energy is 1 eV or more lies 3.02 eV higher.", "The polarisations' onsets lie close together: their spread, from where one reaches 1 per μm to where all do, is 0.02 eV.", "Up to 11 eV, the mean ε₂, smoothed by 0.1 eV, has peaks of 2.1 at 4.3 eV, 2.0 at 7.0 eV and 2.7 at 8.5 eV.", "The shift exceeds the gap that it corrects, so the strength of the absorption near the edge is uncertain. Where that absorption is strong, the index is uncertain too, even at long wavelengths. In a magnet one shift for all transitions is crude, and those within an ion's own shell, which colour many such crystals, are missing. If p, d or f levels of Te form a band edge, spin–orbit coupling mixes them, which can brighten a weak or forbidden transition, though not one that parity forbids. r²SCAN+U misplaces the f levels of Yb, so the transitions from or to them are unreliable."]}, "run_times": {"this_property": ["HSE06 single point with band energies, 2 runs (18 atoms, 48 k-points, bands at 3 k-points, spin-polarised): 3.8 to 4.5 min each on 16 vCPUs (Intel Xeon).", "PBEsol+U single point, 2 runs (18 atoms, 12 k-points, spin-polarised): 25 to 27 s each on 4 vCPUs (Intel Xeon).", "PBEsol+U search for the lowest filling of the orbitals (18 atoms, 12 k-points, spin-polarised, light settings): 71 s on 4 vCPUs (Intel Xeon).", "r²SCAN+U single point with independent-particle optics, 2 runs (18 atoms, 256 k-points, spin-polarised): 63 s (1 k-point for the optics, 41 empty bands) and 8.1 min (70 empty bands, k·p interpolation between the k-points) on 16 vCPUs (Intel Xeon).", "Together these used 4.8 vCPU-hours."]}}